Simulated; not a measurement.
{"formula": "Ba2Mn3(SeO3)6", "space_group": "P2_1/c", "property": "relaxed structure and formation energy", "method": {"name": "r²SCAN+U (U = 1.7 eV on Mn)", "program": "dft", "known_error": "On oxides and halides with a U in our tests, it missed measured formation enthalpies by 0.03 eV per atom and volumes by 1% on average. Its competing phases and elements may have used any of our builds. Put on one zero, their energies agreed within 0.13 meV per atom in nine of ten, but about one magnetic run in fifty ended in another state."}, "notes": ["A learned potential took the relaxation's first steps, and DFT finished it. No distortion of lower symmetry was looked for, except any that an order of spins or orbitals brings, so the crystal may be unstable against one.", "The hull is built from a list of measured and predicted phases of these elements, in the same method. Most of those were relaxed by a learned potential and then loosely by DFT, which in a few left the potential's cell as it was.", "The energies of the metals with a U, and of O₂, F₂ and Cl₂, each have a shift that is fitted to measured formation enthalpies.", "A label such as Mn1 counts that element's sites, in the structure's order.", "The formation energy is relative to bcc Ba, Mn's fitted energy, trigonal Se and O₂'s fitted energy.", "Our list of phases has no other structure of this formula, so none was compared.", "Its gap is called direct or indirect in the zone of the magnetic cell, which is twice as large as the crystal's primitive cell and folds its bands.", "In our tests on oxides of divalent Mn or Ni, the gap in r²SCAN with a U was mostly too narrow, by up to 1.8 eV.", "r²SCAN+U can choose the wrong magnetic order, or give one to a crystal that really has none."], "caution": "Some of these results are doubtful; see the notes after them.", "values": {"formation_energy_eV_per_atom": -1.643, "energy_above_hull_meV_per_atom": 0, "band_gap_eV": 1.14, "gap_is_direct": true, "least_direct_gap_eV": 1.14, "density_g_per_cm3": 4.5, "volume_Å3_per_atom": 15.27, "magnetic_order": "antiferromagnetic", "kind_of_order_is_decided_in_this_method": true, "net_moment_μB_per_formula_unit": 0.0, "dimensions_of_bonding": 3, "is_polar": false, "nearest_neighbours_Å": {"Se–O": 1.68, "Mn–O": 1.9, "Ba–O": 2.74}, "neighbours": {"Ba": "9 O at 2.74 to 3.05 Å [1 more O at 3.34 Å]", "Mn1": "6 O (2 at 2.19, 2 at 2.20 and 2 at 2.21 Å) [MnO₆ octahedron, angles 86 to 94°]", "Mn2": "6 O at 1.90 to 2.37 Å [MnO₆ octahedron, uneven bonds, angles 69 to 110°]", "Se1, Se2 and Se3": "3 O at 1.68 to 1.74 Å [SeO₃ trigonal pyramid]", "O1": "1 Se at 1.68 Å and 1 Mn at 2.21 Å (Se–O–Mn 127°)", "O2, O3 and O7": "1 Se at 1.69 to 1.70 Å, 1 Mn at 2.19 to 2.20 Å (Se–O–Mn 119 to 132°) and 1 Ba at 2.76 to 2.88 Å", "O4": "1 Se at 1.69 Å, 1 Mn at 2.37 Å (Se–O–Mn 92°) and 2 Ba at 2.74 and 2.88 Å", "O5": "1 Se at 1.72 Å, 1 Mn at 2.05 Å (Se–O–Mn 104°) and 2 Ba at 2.74 and 3.05 Å", "O6": "1 Se at 1.74 Å and 1 Mn at 1.90 Å (Se–O–Mn 138°)", "O8 and O9": "1 Se at 1.74 Å, 1 Mn at 1.91 Å (Se–O–Mn 124 to 138°) and 1 Ba at 2.80 to 2.81 Å"}, "shortest_distances_of_other_pairs_Å": {"Ba–Mn": 3.79}, "lowest_mixture_of_other_formulas": [{"formula": "Mn3O(SeO3)3", "space_group": "C2/m", "share_of_atoms": 0.552, "formation_energy_eV_per_atom": -1.445, "structure_is_from": "the Materials Project"}, {"formula": "BaSe2O5", "space_group": "P2_1/c", "share_of_atoms": 0.276, "formation_energy_eV_per_atom": -1.683, "structure_is_from": "the Materials Project"}, {"formula": "BaSeO3", "space_group": "P2_1/m", "share_of_atoms": 0.172, "formation_energy_eV_per_atom": -2.154, "structure_is_from": "the Materials Project"}], "energy_above_that_mixture_meV_per_atom": -10}, "measured": ["Measured at an unlisted temperature: a = 5.472 Å, b = 9.064 Å, c = 17.659 Å and β = 94.52° (Johnston and Harrison, Journal of Solid State Chemistry 177, 4680, 2004; COD 1536237). The relaxed volume is 1.4% larger. In the measured cell, the relaxed fractional coordinates put every atom within 0.04 Å of its measured place.", "Measured: volume 15.05 Å³/atom (diffraction)."], "structure": {"cell": {"a": 5.49, "b": 9.097, "c": 17.79, "beta": 94.57}, "sites": [["Ba", "4e", 0.0195, 0.1648, 0.7965], ["Mn", "2a", 0, 0, 0], ["Mn", "4e", 0.4849, 0.5002, 0.8355], ["Se", "4e", 0.0089, 0.1405, 0.568], ["Se", "4e", 0.4963, 0.1481, 0.187], ["Se", "4e", 0.4999, 0.7042, 0.5466], ["O", "4e", 0.0908, 0.1823, 0.0793], ["O", "4e", 0.1382, 0.6078, 0.8533], ["O", "4e", 0.2378, 0.6375, 0.5769], ["O", "4e", 0.261, 0.5997, 0.2533], ["O", "4e", 0.2837, 0.0675, 0.2398], ["O", "4e", 0.2816, 0.0435, 0.5825], ["O", "4e", 0.2958, 0.0681, 0.9322], ["O", "4e", 0.3956, 0.1821, 0.3788], ["O", "4e", 0.4449, 0.1744, 0.7187]], "relaxed_in": "r²SCAN+U (U = 1.7 eV on Mn)", "before_relaxation": {"source": "a measured one from the Crystallography Open Database", "space_group": "P2_1/c", "cell": {"a": 5.472, "b": 9.064, "c": 17.659, "beta": 94.52}, "sites": [["Ba", "4e", 0.0193, 0.1681, 0.7961], ["Mn", "2a", 0, 0, 0], ["Mn", "4e", 0.485, 0.5013, 0.836], ["Se", "4e", 0.0083, 0.1397, 0.5669], ["Se", "4e", 0.495, 0.146, 0.1866], ["Se", "4e", 0.4996, 0.7043, 0.5465], ["O", "4e", 0.0884, 0.1833, 0.0792], ["O", "4e", 0.1398, 0.6058, 0.8547], ["O", "4e", 0.2375, 0.6377, 0.5773], ["O", "4e", 0.2623, 0.596, 0.2531], ["O", "4e", 0.2811, 0.0664, 0.2394], ["O", "4e", 0.2825, 0.0446, 0.5825], ["O", "4e", 0.2974, 0.0676, 0.9322], ["O", "4e", 0.3964, 0.1812, 0.3795], ["O", "4e", 0.4469, 0.176, 0.7186]]}}, "notes_on_the_results": {"notes": ["Through its 9 O, Ba shares edges with 2 Ba, 4 Mn and 2 Se, and corners with 1 Mn and 5 Se. Through its 6 O, Mn1 shares edges with 2 Ba, and corners with 6 Se. Through its 6 O, Mn2 shares edges with 3 Ba and 1 Se, and corners with 1 Ba and 4 Se. Through its 3 O, Se1 shares corners with 1 Ba and 3 Mn. Through its 3 O, Se2 shares edges with 1 Ba and 1 Mn, and corners with 3 Ba and 1 Mn. Through its 3 O, Se3 shares an edge with 1 Ba, and corners with 1 Ba and 3 Mn.", "The relaxed crystal is itself among the listed phases, one from the Materials Project, and the Materials Project or the COD lists a sample in its space group.", "Occupations of the d shells' natural orbitals, out of 1 for each spin, with U = 1.7 eV on Mn: Mn1, majority 1.00 × 3, 0.99, 0.98 and minority 0.08 × 2, 0.03, 0.02 × 2; Mn2, majority 1.00, 0.99 × 2, 0.98, 0.47 and minority 0.24, 0.12, 0.08, 0.06 × 2.", "The electrons with a U may settle in several states, and this is the lowest that a search found in this cell."]}, "run_times": {"relaxation_and_ground_state": ["The learned potential PET-OMat, first guess at the structure, which DFT may not use (58 atoms): 18 s on 4 vCPUs (Intel Xeon).", "r²SCAN+U single point, 25 runs (spin-polarised): from 19 s (58 atoms, 12 k-points) to 2.3 min (116 atoms, 24 k-points) on 16 vCPUs, summing to 20 min.", "r²SCAN+U search for the lowest filling of the orbitals, 2 runs (spin-polarised, light settings): 64 s (58 atoms, 4 k-points) and 1.8 min (116 atoms, 2 k-points) on 16 vCPUs (AMD EPYC).", "r²SCAN+U relaxation (58 atoms, 24 k-points, spin-polarised, 9 steps): 1.9 min on 16 vCPUs (AMD EPYC).", "r²SCAN+U single point with band energies, 2 runs (116 atoms, 24 k-points, spin-polarised): 3.8 min (bands at 23 k-points) and 6.0 min (bands at 39 k-points) on 16 vCPUs (AMD EPYC).", "Together these used 9.4 vCPU-hours."]}}